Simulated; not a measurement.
{"formula": "Cs6H5F", "space_group": "C2/m", "property": "electric field gradients and quadrupole couplings", "method": {"name": "r²SCAN+rVV10", "program": "dft", "known_error": "In our tests on 74 crystals, 83 quadrupole couplings of various elements lay typically 10% from the measured ones, and within 25% four times in five, though small ones can be far off."}, "notes": ["The gradients are for atoms at rest. Vzz is the tensor's principal value of largest size. A coupling is the size of eQVzz/h, for the isotope's tabulated quadrupole moment Q (Stone, IAEA, INDC(NDS)-0833, 2021). A site's number counts its element's sites in the structure's order.", "Our tests had no ²H.", "The remaining notes are on the crystal's structure and ground state.", "The gap in r²SCAN+rVV10 is typically 20 to 30% too narrow, by our tests."], "caution": "Some of these results are doubtful; see the notes after them.", "structure": {"cell": {"a": 7.616, "b": 13.192, "c": 7.61, "beta": 109.51}, "sites": [["Cs", "4i", 0.2585, 0, 0.7425], ["Cs", "8j", 0.2432, 0.3382, 0.7449], ["H", "2a", 0, 0, 0], ["H", "4g", 0, 0.3314, 0], ["H", "4h", 0, 0.1661, 0.5], ["F", "2d", 0, 0.5, 0.5]], "relaxed_in": "r²SCAN+rVV10", "starting_structure": "a calculated one from the Alexandria database"}, "values": {"sites": {"Cs1": {"Vzz_1e21_V_per_m2": -0.66, "asymmetry": 0.91, "Vzz_axis": "along b", "isotope": "133Cs", "quadrupole_coupling_size_MHz": 0.055, "highest_NQR_line_MHz": 0.011}, "Cs2": {"Vzz_1e21_V_per_m2": 0.64, "asymmetry": 0.24, "Vzz_axis": "at 54° to its shortest bond (to F)", "isotope": "133Cs", "quadrupole_coupling_size_MHz": 0.053, "highest_NQR_line_MHz": 0.011}, "H1": {"Vzz_1e21_V_per_m2": -0.019, "asymmetry": 0.83, "isotope": "2H", "quadrupole_coupling_size_MHz": 0.0013, "highest_NQR_line_MHz": 0.0012}, "H2": {"Vzz_1e21_V_per_m2": 0.011, "asymmetry": 0.29, "isotope": "2H", "quadrupole_coupling_size_MHz": 0.0007, "highest_NQR_line_MHz": 0.0006}, "H3": {"Vzz_1e21_V_per_m2": -0.008, "asymmetry": 0.1, "isotope": "2H", "quadrupole_coupling_size_MHz": 0.0005, "highest_NQR_line_MHz": 0.0004}, "F": {"Vzz_1e21_V_per_m2": 0.018, "asymmetry": 0.65}}}, "ground_state": {"method": "r²SCAN+rVV10", "program": "dft", "energy_above_hull_meV_per_atom": 8, "magnetic_order": "none"}, "notes_on_the_results": {"notes": ["Where the asymmetry is near 1, Vzz's sign and axis say little."]}, "run_times": {"this_property": ["r²SCAN+rVV10 single point with electric field gradients (12 atoms, 5×5×5 k-mesh): 10 s on 16 vCPUs (Intel Xeon)."]}}